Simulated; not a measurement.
{"formula": "Sc4HfAu5", "space_group": "P4/mmm", "property": "magnetic moments under pressure", "method": {"name": "r²SCAN, from cells of slightly less and more volume with the shape and atoms relaxed, at 0 K", "program": "dft", "known_error": "In our tests of r²SCAN on three strongly magnetic metals, the net moment's fall with pressure was within 12% of the measured one in two of them, but three times too small in YFe₂, and in 29 crystals whose d ln m/d ln V was 1 or more, another meta-GGA found no magnetic order in half, and typically differed by a factor of two in the rest."}, "notes": ["The values leave out spin–orbit coupling."], "caution": "Some of these results are doubtful; see the notes after them.", "structure": {"cell": {"a": 3.368, "c": 17.083}, "sites": [["Sc", "2g", 0, 0, 0.2013], ["Sc", "2g", 0, 0, 0.4004], ["Hf", "1a", 0, 0, 0], ["Au", "1d", 0.5, 0.5, 0.5], ["Au", "2h", 0.5, 0.5, 0.1008], ["Au", "2h", 0.5, 0.5, 0.3008]], "relaxed_in": "r²SCAN", "starting_structure": "a calculated one from the Alexandria database"}, "values": {"log_moment_slope_with_log_volume": null, "hydrostatic_bulk_modulus_GPa": 121}, "ground_state": {"method": "r²SCAN", "program": "dft", "energy_above_hull_meV_per_atom": 36, "magnetic_order": "ferromagnetic", "kind_of_order_is_decided_in_this_method": false}, "notes_on_the_results": {"notes": ["With 2% less and more volume (steps of 0.02 in ln V), and the shape and atoms relaxed, in the same magnetic order, the pressure changes by +2.54 and −2.32 GPa, which is a bulk modulus of 121 GPa. Each 1% of volume changes a by 0.35% and c by 0.31%.", "The integral of the spin density's size, which is 0.07 μB per atom, changes by +0.85% when squeezed and by −2.74% when stretched. Those make no single slope, as where the spin state changes. The squeezed side alone gives a d ln m/d ln V of −0.43 and the stretched side −1.37, and neither counts as a result.", "The remaining notes are on the crystal's structure and ground state.", "The magnetic order is undecided, since the lowest states are too close to rank with confidence. DFT often gives a metal weak moments that the real one lacks, so this one's may not be real."]}, "run_times": {"this_property": ["r²SCAN relaxation in a fixed cell, 7 runs (10 atoms, 484 k-points, spin-polarised): from 16 s to 52 s (both of those: 1 step) on 16 vCPUs, summing to 4.0 min."]}}